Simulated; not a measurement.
{"series": "The resistivity of foreign atoms between the sites of Al3Ti", "what_changes": "the foreign element", "about": "These values are gathered from the members' own records, and the series may have further members that aren't given here. A pair of members is compared in the methods that have both. The methods disagree on it if two put it in opposite orders, each by more than any stated margin, and it's otherwise too close to tell if one is within that margin. Signs are counted likewise. A percentage is null where the mean size is within the margin. Agreement between methods doesn't show that they're right.", "quantities": [{"quantity": "the added resistivity in the dilute limit, in µΩ·cm per at.%, as a mean over directions", "methods_and_checks": ["The cold residual resistivity of a lone relaxed defect, by plane-wave PAW DFT, with no spin–orbit coupling. This method passed its lab check on elemental metals. The main method differed from the measured residual resistivities of 67 solutes and vacancies, in 12 elemental metals, by 30% on average, where our limit for passing is 35%. The 6 vacancies were off by a factor of 1.6 on average (5 too high), and the 12 solutes in cobalt by a factor of 1.6 on average (11 too low). The worst was a magnetic solute, too low by a factor of 4.9 in r²SCAN, but within a quarter in three other functionals. The main method differed from 6 less certain values, among them Ru's only two, by a factor of 2.3 on average. We found no measurement for Rh, Ir or a compound."], "members": [{"member": "H", "r²SCAN": 1.26, "PBEsol": 1.22, "RPBE": 1.26, "LAK": 1.27}, {"member": "C", "r²SCAN": 4.76, "PBEsol": 5.07, "RPBE": 4.89, "LAK": 4.76}, {"member": "N", "r²SCAN": 8.71, "PBEsol": 9.07, "RPBE": 8.84, "LAK": 8.66}, {"member": "O", "r²SCAN": 21.1, "PBEsol": 21.0, "RPBE": 21.2, "LAK": 20.9}, {"member": "F", "r²SCAN": 17.8, "PBEsol": 18.0, "RPBE": 18.1, "LAK": 17.9}, {"member": "Cl", "note": "A host atom has moved 0.73 Å from its site, so the name says only how the defect began, and the method is less reliable for it.", "r²SCAN": 17.2, "PBEsol": 17.3, "RPBE": 17.4, "LAK": 17.1}], "agreement": {"margin": 0.1, "all methods": {"on_each_member's_sign": {"agree": 6, "disagree": 0}, "on_each_pair's_order": {"agree": 15, "disagree": 0}}, "PBEsol against r²SCAN": {"on_each_member's_sign": {"agree": 6, "disagree": 0}, "on_each_pair's_order": {"agree": 15, "disagree": 0}, "mean_difference": 0.138, "mean_absolute_difference_as_percent_of_the_mean_size": 1.6, "mean_absolute_difference_in_changes_between_members_as_percent_of_their_mean_size": 2.3}, "RPBE against r²SCAN": {"on_each_member's_sign": {"agree": 6, "disagree": 0}, "on_each_pair's_order": {"agree": 15, "disagree": 0}, "mean_difference": 0.143, "mean_absolute_difference_as_percent_of_the_mean_size": 1.2, "mean_absolute_difference_in_changes_between_members_as_percent_of_their_mean_size": 1.2}, "LAK against r²SCAN": {"on_each_member's_sign": {"agree": 6, "disagree": 0}, "on_each_pair's_order": {"agree": 15, "disagree": 0}, "mean_difference": -0.04, "mean_absolute_difference_as_percent_of_the_mean_size": 0.6, "mean_absolute_difference_in_changes_between_members_as_percent_of_their_mean_size": 1.3}}}]}